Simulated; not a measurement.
{"formula": "Na3SmSc2Te6", "space_group": "C2/m", "property": "relaxed structure and formation energy", "method": {"name": "r²SCAN+rVV10", "program": "our DFT code"}, "notes": ["A learned potential took the relaxation's first steps, and DFT finished it. No distortion of lower symmetry was looked for, except any that an order of spins or orbitals brings, so the crystal may be unstable against one.", "The values with spin–orbit coupling rest on a further run, with no atom moved. All the others leave it out. In our tests on six compounds, our DFT code and VASP differed by 0.01 eV per atom on average in the coupling's effect on the formation energy.", "The hull is built from a list of measured and predicted phases of these elements, in the same method. Most of those were relaxed by a learned potential and then loosely by DFT, which in a few left the potential's cell as it was.", "A label such as Na1 counts that element's sites, in the structure's order.", "The formation energy is relative to bcc Na, rhombohedral Sm, hcp Sc (ferromagnetic in r²SCAN+rVV10, unlike the real metal; the moments lower that metal by about 40 meV per Sc atom) and trigonal Te.", "Our list of phases has no other structure of this formula, so none was compared.", "Sm is calculated as trivalent, with its 4f electrons held in the core, so their moment and levels are left out. Its PAW file is pslibrary's, regenerated with an added f projector that was set by agreement with VASP.", "Holding 4f in the core leaves false steps in formation energy from one lanthanide to the next. The energy above the hull mostly cancels these steps. A frozen 4f shell overstates the lanthanides' contraction. In our r²SCAN tests against measured cells, insulators' volumes were typically 2% too large with Pr or Nd and 1 to 2% too small with Dy to Tm, against 0.5% too large with Y, La or Lu. Sm's empty 4f level may really lie below the conduction band, and narrow the gap.", "Without spin–orbit coupling, a narrow gap in r²SCAN+rVV10 of a compound of Sb, Te, Hg or Tl can be too wide as well as too narrow.", "With spin–orbit coupling a gap in r²SCAN+rVV10 is usually too narrow, so it needn't be nearer the real one than the gap without.", "Its values with spin–orbit coupling are our DFT code's without it, plus the changes that VASP finds in r²SCAN, since our DFT code can't add it with our PAW files that hold 4f electrons in the core."], "structure": {"cell": {"a": 7.447, "b": 12.905, "c": 7.817, "beta": 108.59}, "sites": [["Na", "2a", 0, 0, 0], ["Na", "4g", 0, 0.3393, 0], ["Sm", "2d", 0, 0.5, 0.5], ["Sc", "4h", 0, 0.1677, 0.5], ["Te", "4i", 0.2265, 0, 0.7277], ["Te", "8j", 0.2488, 0.1746, 0.2711]], "relaxed_in": "r²SCAN+rVV10", "before_relaxation": {"source": "a calculated one from the Alexandria database", "space_group": "C2/m", "cell": {"a": 7.5, "b": 12.999, "c": 7.947, "beta": 108.44}, "sites": [["Na", "2a", 0, 0, 0], ["Na", "4g", 0, 0.3392, 0], ["Sm", "2d", 0, 0.5, 0.5], ["Sc", "4h", 0, 0.1678, 0.5], ["Te", "4i", 0.2249, 0, 0.7245], ["Te", "8j", 0.2494, 0.1748, 0.2743]]}}, "values": {"formation_energy_eV_per_atom": -1.457, "energy_above_hull_meV_per_atom": 9, "band_gap_eV": 1.09, "gap_is_direct": false, "least_direct_gap_eV": 1.72, "density_g_per_cm3": 5.01, "volume_Å3_per_atom": 29.67, "magnetic_order_without_4f_moments": "none", "formation_energy_with_spin_orbit_eV_per_atom": -1.445, "band_gap_with_spin_orbit_eV": 0.8, "least_direct_gap_with_spin_orbit_eV": 1.43, "dimensions_of_bonding": 3, "is_polar": false, "nearest_neighbours_Å": {"Sc–Te": 2.95, "Sm–Te": 3.1, "Na–Te": 3.11}, "neighbours": {"Na1": "6 Te (2 at 3.11 and 4 at 3.24 Å) [NaTe₆ octahedron, angles 83 to 97°]", "Na2": "6 Te (2 at 3.15, 2 at 3.20 and 2 at 3.25 Å) [NaTe₆ octahedron, angles 82 to 99°]", "Sm": "6 Te (2 at 3.10 and 4 at 3.11 Å) [SmTe₆ octahedron, angles 87 to 93°]", "Sc": "6 Te (2 at 2.95 and 4 at 2.96 Å) [ScTe₆ octahedron, angles 86 to 93°]", "Te1": "2 Sc at 2.96 Å, 1 Sm at 3.10 Å and 3 Na (1 at 3.11 and 2 at 3.20 Å)", "Te2": "2 Sc at 2.95 and 2.96 Å, 1 Sm at 3.11 Å and 3 Na (1 at 3.15, 1 at 3.24 and 1 at 3.25 Å)"}, "lowest_mixture_of_other_formulas": [{"formula": "NaScTe2", "space_group": "R-3m", "share_of_atoms": 0.667, "formation_energy_eV_per_atom": -1.409, "structure_is_by_analogy": true}, {"formula": "NaSmTe2", "space_group": "R-3m", "share_of_atoms": 0.333, "formation_energy_eV_per_atom": -1.58, "structure_is_from": "the Materials Project"}], "energy_above_that_mixture_meV_per_atom": 9}, "notes_on_the_results": {"notes": ["Through its 6 Te, each Na shares edges with 6 Na, 2 Sm and 4 Sc, and corners with 2 Sm and 4 Sc. Through its 6 Te, Sm shares edges with 6 Na and 6 Sc, and corners with 6 Na. Through its 6 Te, Sc shares edges with 6 Na, 3 Sm and 3 Sc, and corners with 6 Na.", "No moments survive from a start with parallel spins.", "The band gap is indirect, from Γ to the zone-boundary point k = (0, 1, 0). The least direct gap lies at Γ. Here k is in the reciprocal axes of the conventional cell.", "In VASP's r²SCAN, the gap with spin–orbit coupling is 0.82 eV, against 1.11 eV without it. Its band edges weren't searched for again with spin–orbit coupling, so its gap with that may be too wide."], "on_the_method": {"known_error": "On compounds with a large volume per atom in our tests, it missed measured formation enthalpies by 0.06 eV per atom and volumes by 1.7% on average. Its competing phases and elements may have used any of our builds. Put on one zero, their energies agreed within 0.13 meV per atom in nine of ten, but about one magnetic run in fifty ended in another state."}}, "run_times": {"relaxation_and_ground_state": ["The learned potential PET-OMat, first guess at the structure, which DFT may not use (12 atoms): 8 s on 4 vCPUs (Intel Xeon).", "Our DFT code, r²SCAN+rVV10 single point (12 atoms, 3×3×3 k-mesh, spin-polarised): 30 s on 4 vCPUs (Intel Xeon).", "Our DFT code, r²SCAN+rVV10 single point (12 atoms, 5×5×5 k-mesh): 10 s on 16 vCPUs (Intel Xeon).", "Our DFT code, r²SCAN+rVV10 relaxation (12 atoms, 3×3×3 k-mesh, 5 steps): 10 s on 16 vCPUs (Intel Xeon).", "Our DFT code, r²SCAN+rVV10 single point with band energies, 2 runs (12 atoms, 3×3×3 k-mesh): 13 s (bands at 32 k-points) and 14 s (bands at 69 k-points) on 16 vCPUs (Intel Xeon).", "Our DFT code, r²SCAN+rVV10 single point with band energies (12 atoms, 3×3×3 k-mesh, bands at 15 k-points): 27 s on 4 vCPUs (Intel Xeon)."]}}